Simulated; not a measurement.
{"series": "Ar through sheets with no defect", "what_changes": "the sheet", "about": "These values are gathered from the members' own records, and the series may have further members that aren't given here. A pair of members is compared in the methods that have both. The methods disagree on it if two put it in opposite orders, each by more than any stated margin, and it's otherwise too close to tell if one is within that margin. Signs are counted likewise. A percentage is null where the mean size is within the margin. Agreement between methods doesn't show that they're right.", "quantities": [{"quantity": "the highest saddle on the lowest way through that was found, over the free gas and the empty sheet (negative where it's no barrier to a molecule that comes from the gas), in eV", "methods_and_checks": ["Plane-wave PAW DFT in VASP 6.6.1, on a neutral, free-standing sheet. r²SCAN+rVV10 (in TaS₂ and NbS₂, rev-vdW-DF2) relaxed the minima and paths, which the learned potential PET-MAD-S 1.6 proposed, and the other functionals are single points at its structures. Energies are static, with no zero-point terms. This kind missed four of its five marks against measurements, in r²SCAN+rVV10, one of them only for want of two rates. The barriers out of bilayer silica's cage for Ar, Kr and Xe are 1% under, 11% over and 22% over those that we infer from release temperatures on Ru (Zhong et al., Adv. Funct. Mater. 29, 1806583), so their rise from Ar to Xe is 57% too steep. Ten wells on graphene are 19% deeper in all than values scaled from graphite's, and neon's twice as deep. Three wells' heights are within 4%. Of twelve measured limits on rates through perfect sheets, ten are met, and for two we have no rate. We found no measured barrier for a known vacancy, boundary or hole, so those are unchecked. The search can miss a lower path or minimum. Eight random cases were searched again, harder and from another seed: seven gave the same within 2 meV, and one a top 16% higher. In cells 1.8 times as large, three cases on graphene and h-BN had tops and wells within 7%. The other functionals are at the main one's lattice constant, so part of their spread is strain. In graphene and h-BN, RPBE gains about 0.8 eV for each Å by which the sheet's bonds lengthen in all, which can be most of a low barrier, and rev-vdW-DF2 a third of that. On the chalcogenides that turns the relaxations' noise into up to 0.01 eV, or all of helium's well. "], "members": [{"member": "graphene", "r²SCAN+rVV10": 18.95, "HSE06+D3(BJ)": 19.61, "rev-vdW-DF2": 17.93, "RPBE+D3(0)": 17.87}, {"member": "hexagonal bilayer SiO₂", "r²SCAN+rVV10": 1.07, "HSE06+D3(BJ)": 1.2, "rev-vdW-DF2": 1.16, "RPBE+D3(0)": 1.44}, {"member": "monolayer 1H-MoSe₂", "r²SCAN+rVV10": 11.08, "HSE06+D3(BJ)": 11.15, "rev-vdW-DF2": 10.48, "RPBE+D3(0)": 11.21}, {"member": "monolayer 1H-MoS₂", "r²SCAN+rVV10": 13.35, "HSE06+D3(BJ)": 13.4, "rev-vdW-DF2": 12.73, "RPBE+D3(0)": 13.47}, {"member": "monolayer 1H-WSe₂", "note": "In r²SCAN+rVV10 the cell's moment at the top isn't that of the empty sheet and the free gas, so the top and any rate assume that the spin changes freely on the way.", "r²SCAN+rVV10": 10.09, "HSE06+D3(BJ)": 9.84, "rev-vdW-DF2": 9.86, "RPBE+D3(0)": 10.4}, {"member": "monolayer 1H-WS₂", "r²SCAN+rVV10": 14.49, "HSE06+D3(BJ)": 14.58, "rev-vdW-DF2": 13.83, "RPBE+D3(0)": 14.66}, {"member": "monolayer InSe", "r²SCAN+rVV10": 4.96, "HSE06+D3(BJ)": 4.98, "rev-vdW-DF2": 4.78, "RPBE+D3(0)": 5.3}, {"member": "monolayer h-BN", "r²SCAN+rVV10": 13.51, "HSE06+D3(BJ)": 13.92, "rev-vdW-DF2": 12.93, "RPBE+D3(0)": 12.7}], "agreement": {"margin": 0.05, "all methods": {"on_each_member's_sign": {"agree": 8, "disagree": 0}, "on_each_pair's_order": {"agree": 27, "disagree": 1}}, "HSE06+D3(BJ) against r²SCAN+rVV10": {"on_each_member's_sign": {"agree": 8, "disagree": 0}, "on_each_pair's_order": {"agree": 28, "disagree": 0}, "mean_difference": 0.148, "mean_absolute_difference_as_percent_of_the_mean_size": 1.9, "mean_absolute_difference_in_changes_between_members_as_percent_of_their_mean_size": 4.6}, "rev-vdW-DF2 against r²SCAN+rVV10": {"on_each_member's_sign": {"agree": 8, "disagree": 0}, "on_each_pair's_order": {"agree": 28, "disagree": 0}, "mean_difference": -0.475, "mean_absolute_difference_as_percent_of_the_mean_size": 4.5, "mean_absolute_difference_in_changes_between_members_as_percent_of_their_mean_size": 6.1}, "RPBE+D3(0) against r²SCAN+rVV10": {"on_each_member's_sign": {"agree": 8, "disagree": 0}, "on_each_pair's_order": {"agree": 27, "disagree": 1}, "mean_difference": -0.0562, "mean_absolute_difference_as_percent_of_the_mean_size": 3.8, "mean_absolute_difference_in_changes_between_members_as_percent_of_their_mean_size": 8.9}}}, {"quantity": "the lowest unbonded minimum that was found at the opening before any hump of the way through, from above, over the free gas and the empty sheet (negative where it binds), in eV", "methods_and_checks": ["Plane-wave PAW DFT in VASP 6.6.1, on a neutral, free-standing sheet. r²SCAN+rVV10 (in TaS₂ and NbS₂, rev-vdW-DF2) relaxed the minima and paths, which the learned potential PET-MAD-S 1.6 proposed, and the other functionals are single points at its structures. Energies are static, with no zero-point terms. This kind missed four of its five marks against measurements, in r²SCAN+rVV10, one of them only for want of two rates. The barriers out of bilayer silica's cage for Ar, Kr and Xe are 1% under, 11% over and 22% over those that we infer from release temperatures on Ru (Zhong et al., Adv. Funct. Mater. 29, 1806583), so their rise from Ar to Xe is 57% too steep. Ten wells on graphene are 19% deeper in all than values scaled from graphite's, and neon's twice as deep. Three wells' heights are within 4%. Of twelve measured limits on rates through perfect sheets, ten are met, and for two we have no rate. We found no measured barrier for a known vacancy, boundary or hole, so those are unchecked. The search can miss a lower path or minimum. Eight random cases were searched again, harder and from another seed: seven gave the same within 2 meV, and one a top 16% higher. In cells 1.8 times as large, three cases on graphene and h-BN had tops and wells within 7%. The other functionals are at the main one's lattice constant, so part of their spread is strain. In graphene and h-BN, RPBE gains about 0.8 eV for each Å by which the sheet's bonds lengthen in all, which can be most of a low barrier, and rev-vdW-DF2 a third of that. On the chalcogenides that turns the relaxations' noise into up to 0.01 eV, or all of helium's well. "], "members": [{"member": "graphene", "r²SCAN+rVV10": -0.102, "HSE06+D3(BJ)": -0.1, "rev-vdW-DF2": -0.096, "RPBE+D3(0)": -0.086}, {"member": "hexagonal bilayer SiO₂", "r²SCAN+rVV10": -0.119, "HSE06+D3(BJ)": -0.114, "rev-vdW-DF2": -0.101, "RPBE+D3(0)": -0.1}, {"member": "monolayer 1H-MoSe₂", "r²SCAN+rVV10": -0.089, "HSE06+D3(BJ)": -0.133, "rev-vdW-DF2": -0.085, "RPBE+D3(0)": -0.093}, {"member": "monolayer 1H-MoS₂", "r²SCAN+rVV10": -0.092, "HSE06+D3(BJ)": -0.131, "rev-vdW-DF2": -0.09, "RPBE+D3(0)": -0.093}, {"member": "monolayer 1H-WSe₂", "r²SCAN+rVV10": -0.096, "HSE06+D3(BJ)": -0.123, "rev-vdW-DF2": -0.108, "RPBE+D3(0)": -0.127}, {"member": "monolayer 1H-WS₂", "r²SCAN+rVV10": -0.093, "HSE06+D3(BJ)": -0.127, "rev-vdW-DF2": -0.098, "RPBE+D3(0)": -0.109}, {"member": "monolayer InSe", "r²SCAN+rVV10": -0.084, "HSE06+D3(BJ)": -0.115, "rev-vdW-DF2": -0.077, "RPBE+D3(0)": -0.079}, {"member": "monolayer h-BN", "r²SCAN+rVV10": -0.096, "HSE06+D3(BJ)": -0.093, "rev-vdW-DF2": -0.09, "RPBE+D3(0)": -0.081}], "agreement": {"margin": 0.02, "all methods": {"on_each_member's_sign": {"agree": 8, "disagree": 0}, "on_each_pair's_order": {"agree": 0, "disagree": 1, "too_close_to_tell": 27}}, "HSE06+D3(BJ) against r²SCAN+rVV10": {"on_each_member's_sign": {"agree": 8, "disagree": 0}, "on_each_pair's_order": {"agree": 1, "disagree": 0, "too_close_to_tell": 27}, "mean_difference": -0.0206, "mean_absolute_difference_as_percent_of_the_mean_size": 24.0, "mean_absolute_difference_in_changes_between_members_as_percent_of_their_mean_size": null}, "rev-vdW-DF2 against r²SCAN+rVV10": {"on_each_member's_sign": {"agree": 8, "disagree": 0}, "on_each_pair's_order": {"agree": 1, "disagree": 0, "too_close_to_tell": 27}, "mean_difference": 0.00325, "mean_absolute_difference_as_percent_of_the_mean_size": 7.8, "mean_absolute_difference_in_changes_between_members_as_percent_of_their_mean_size": null}, "RPBE+D3(0) against r²SCAN+rVV10": {"on_each_member's_sign": {"agree": 8, "disagree": 0}, "on_each_pair's_order": {"agree": 1, "disagree": 1, "too_close_to_tell": 26}, "mean_difference": 0.000375, "mean_absolute_difference_as_percent_of_the_mean_size": 13.9, "mean_absolute_difference_in_changes_between_members_as_percent_of_their_mean_size": null}}}]}